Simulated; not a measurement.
{"formula": "PbAm3I8", "space_group": "P3m1", "property": "electric field gradients and quadrupole couplings", "method": {"name": "r²SCAN+rVV10", "program": "dft", "known_error": "In our tests on 74 crystals, none a known magnet or with a U, 83 quadrupole couplings lay typically 10% from the measured ones, but small ones can be far off, and in four salts with nearly degenerate d orbitals Fe's Mössbauer splittings were mostly 1.6 to 3 times too large."}, "notes": ["The gradients are for atoms at rest. Vzz is the tensor's principal value of largest size. A coupling is the size of eQVzz/h, for the isotope's tabulated quadrupole moment Q (Stone, IAEA, INDC(NDS)-0833, 2021). A site's number counts its element's sites in the structure's order.", "Spin–orbit coupling is left out, which can move the gradients at and beside Pb, Am and I. In our tests it moved some heavy elements' by next to nothing, and Bi's in Bi₂Se₃ by over half.", "We haven't compared a gradient at Pb with measurement, so the known error doesn't cover it.", "The gradients are those of the magnetic state, whose order, uneven filling of the orbitals or slight distortion can give a site a gradient or an asymmetry that the structure's symmetry forbids. Where it makes a site's atoms differ, the largest is given. An NQR line leaves out the hyperfine field of that order, which would split it.", "The remaining notes are on the crystal's structure and ground state.", "Nearly all the compounds of Am from which the hull is built are copies of like elements' compounds, so a missing competing phase is likelier than usual.", "A partly filled 5f shell has several states in r²SCAN, and a calculation can end in one that is up to 0.1 eV per atom above the lowest, with another gap and another ranking of the magnetic orders. In our tests against measurement, r²SCAN bound trivalent americium too weakly, by about 0.8 eV for each Am atom, and tetravalent by 0.4. So it can make americium divalent where it really isn't.", "The ground state's moments on americium are the spins alone, without the orbital moments that spin–orbit coupling brings. In trivalent americium, the usual kind, the orbital moment cancels the spin, so americium may really have no moment.", "r²SCAN puts the filled 5f levels of americium too high and the empty ones too low, so the real gap may be much wider than r²SCAN's, as it was by 1.5 to 2 eV in our tests of three dioxides.", "With spin–orbit coupling a gap in r²SCAN+rVV10 is usually too narrow, so it needn't be nearer the real one than the gap without.", "r²SCAN+rVV10 can choose the wrong magnetic order, or give one to a crystal that really has none."], "caution": "The crystal's structure or ground state is in some doubt; see the notes after the results.", "structure": {"cell": {"a": 4.569, "c": 28.189}, "sites": [["Pb", "1a", 0, 0, 0], ["Am", "1a", 0, 0, 0.2498], ["Am", "1b", "1/3", "2/3", 0.5], ["Am", "1b", "1/3", "2/3", 0.7496], ["I", "1a", 0, 0, 0.4344], ["I", "1a", 0, 0, 0.684], ["I", "1b", "1/3", "2/3", 0.1841], ["I", "1b", "1/3", "2/3", 0.9334], ["I", "1c", "2/3", "1/3", 0.0665], ["I", "1c", "2/3", "1/3", 0.3154], ["I", "1c", "2/3", "1/3", 0.5656], ["I", "1c", "2/3", "1/3", 0.8152]], "relaxed_in": "r²SCAN+rVV10", "starting_structure": "a guess, made by putting other elements into another crystal's structure, with its cell estimated from like compounds, by learned potentials and a fit to DFT's volumes"}, "values": {"sites": {"Pb": {"Vzz_1e21_V_per_m2": 1.6, "asymmetry": 0.0}, "Am1": {"Vzz_1e21_V_per_m2": null}, "Am2": {"Vzz_1e21_V_per_m2": null}, "Am3": {"Vzz_1e21_V_per_m2": null}, "I1": {"Vzz_1e21_V_per_m2": -0.57, "asymmetry": 0.0, "Vzz_axis": "along c", "isotope": "127I", "quadrupole_coupling_size_MHz": 9.51, "highest_NQR_line_MHz": 2.85}, "I2": {"Vzz_1e21_V_per_m2": -0.63, "asymmetry": 0.0, "Vzz_axis": "along c", "isotope": "127I", "quadrupole_coupling_size_MHz": 10.4, "highest_NQR_line_MHz": 3.12}, "I3": {"Vzz_1e21_V_per_m2": -0.6, "asymmetry": 0.0, "Vzz_axis": "along c", "isotope": "127I", "quadrupole_coupling_size_MHz": 9.98, "highest_NQR_line_MHz": 2.99}, "I4": {"Vzz_1e21_V_per_m2": 0.82, "asymmetry": 0.0, "Vzz_axis": "along c", "isotope": "127I", "quadrupole_coupling_size_MHz": 13.6, "highest_NQR_line_MHz": 4.08}, "I5": {"Vzz_1e21_V_per_m2": 0.71, "asymmetry": 0.0, "Vzz_axis": "along c", "isotope": "127I", "quadrupole_coupling_size_MHz": 11.8, "highest_NQR_line_MHz": 3.53}, "I6": {"Vzz_1e21_V_per_m2": -0.61, "asymmetry": 0.0, "Vzz_axis": "along c", "isotope": "127I", "quadrupole_coupling_size_MHz": 10.2, "highest_NQR_line_MHz": 3.05}, "I7": {"Vzz_1e21_V_per_m2": -0.63, "asymmetry": 0.0, "Vzz_axis": "along c", "isotope": "127I", "quadrupole_coupling_size_MHz": 10.5, "highest_NQR_line_MHz": 3.14}, "I8": {"Vzz_1e21_V_per_m2": -0.61, "asymmetry": 0.0, "Vzz_axis": "along c", "isotope": "127I", "quadrupole_coupling_size_MHz": 10.2, "highest_NQR_line_MHz": 3.05}}}, "ground_state": {"method": "r²SCAN+rVV10", "program": "dft", "energy_above_hull_meV_per_atom": 10, "magnetic_order": "ferromagnetic", "kind_of_order_is_decided_in_this_method": false}, "notes_on_the_results": {"notes": ["In 10²¹ V/m², Vzz comes out as +0.6 (asymmetry 0.00) at Am1, +0.51 (asymmetry 0.00) at Am2 and +0.62 (asymmetry 0.00) at Am3. That isn't given as a value, since the f shell may be partly filled, and this calculation can't be relied on for which of its orbitals are filled.", "By Löwdin's projections, I4's p orbital along the axis of Vzz holds 1.76 electrons, and the two across it 1.75 each on average; I5's p orbital along the axis of Vzz holds 1.76 electrons, and the two across it 1.75 each on average; I7's p orbital along the axis of Vzz holds 1.75 electrons, and the two across it 1.73 each on average. These counts move charge from anions to cations, so they compare only between sites with like neighbours, and to about 0.03 electron. In our tests an imbalance of under 0.2 electron followed the gradient poorly.", "The remaining notes are on the crystal's structure and ground state.", "The magnetic order is undecided, since the lowest states are too close to rank with confidence."]}, "run_times": {"this_property": ["r²SCAN+rVV10 single point with electric field gradients (12 atoms, 128 k-points, spin-polarised): 84 s on 16 vCPUs (Intel Xeon).", "r²SCAN+rVV10 single point (12 atoms, 128 k-points, spin-polarised): 2.6 min on 16 vCPUs (Intel Xeon).", "Together these used 64 vCPU-minutes."]}}